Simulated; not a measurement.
{"formula": "Sr4Sn4O11", "space_group": "Pm", "property": "Seebeck coefficient against doping and temperature", "of": {"carriers": "electrons"}, "method": {"name": "Boltzmann equation at a constant relaxation time, on HSE06's bands with spin–orbit coupling, as our own script fitted them to its levels and r²SCAN's", "program": "The DFT code and BoltzTraP2 26.3.1", "known_error": "In our tests on 16 doped crystals with gaps under 1 eV in r²SCAN, it missed 66 measured coefficients by 20 μV/K in the median, and nine in ten by under 70."}, "notes": ["BoltzTraP2 interpolated the bands from 247 k-points that symmetry leaves distinct, and misses further points near the edges by about 1 meV.", "Each mass is that of one parabolic band with as many electrons and the same conductivity or Seebeck coefficient. Those are of the electrons alone, and count the undoped crystal's own among them.", "The values without an axis are for grains of all orientations side by side. In so low a symmetry the axes are the conductivity's principal ones, which are found anew at each doping and temperature.", "While one sign of carrier conducts, the coefficient depends on how the relaxation time changes with energy, and not on its length. The second set of values has scattering in proportion to the density of states, which in doped crystals missed measurements by more, nearly always falling short, and sometimes had the wrong sign.", "The highest power factor is sought among the dopings of 10¹⁷ to 10²¹ per cm³ that give the coefficient the carriers' own sign, and leave the Fermi level within 0.5 eV of the gap.", "Doping only moves the Fermi level in the static crystal's bands, which is crude at 10²¹ per cm³. Phonon drag and polarons are left out, and whether the crystal can be so doped or so heated isn't calculated.", "The remaining notes are on the crystal's structure and ground state.", "The gap of an oxide of Zn, Cd, In or tetravalent Sn in r²SCAN is often half the real one."], "caution": "Some of these results are doubtful; see the notes after them.", "values": {"net_doping_per_cm3": [1e+18, 1e+19, 1e+20, 1e+21], "seebeck_coefficient_microvolt_per_K": {"300 K": [-363, -177, -52, null], "600 K": [-449, -260, -98, null], "900 K": [-314, -306, -136, null]}, "seebeck_coefficient_with_scattering_by_density_of_states_microvolt_per_K": {"300 K": [-314, -135, -29, null], "600 K": [-401, -211, -60, null], "900 K": [-376, -257, -90, null]}, "seebeck_coefficient_by_axis_microvolt_per_K": {"best conducting": {"300 K": [-361, -174, -49, null], "600 K": [-449, -256, -94, null], "900 K": [-438, -305, -131, null]}, "second": {"300 K": [-366, -179, -54, null], "600 K": [-450, -264, -102, null], "900 K": [-211, -305, -142, null]}, "third": {"300 K": [-366, -180, -54, null], "600 K": [-450, -265, -103, null], "900 K": [-211, -307, -143, null]}}, "conductivity_over_relaxation_time_1e18_per_ohm_m_s": {"300 K": [0.082, 0.8, 7.2, null], "600 K": [0.078, 0.76, 7.0, null], "900 K": [0.16, 0.74, 6.7, null]}, "conductivity_over_relaxation_time_by_axis_1e18_per_ohm_m_s": {"best conducting": {"300 K": [0.13, 1.3, 11, null], "600 K": [0.12, 1.2, 11, null], "900 K": [0.22, 1.1, 10, null]}, "second": {"300 K": [0.062, 0.62, 5.7, null], "600 K": [0.061, 0.6, 5.7, null], "900 K": [0.14, 0.59, 5.5, null]}, "third": {"300 K": [0.051, 0.51, 4.8, null], "600 K": [0.05, 0.5, 4.7, null], "900 K": [0.12, 0.49, 4.6, null]}}, "undoped_seebeck_coefficient_microvolt_per_K": {"600 K": -317, "900 K": -233}, "undoped_seebeck_coefficient_with_scattering_by_density_of_states_microvolt_per_K": {"600 K": -550, "900 K": -385}, "undoped_seebeck_coefficient_by_axis_microvolt_per_K": {"best conducting": {"600 K": -622, "900 K": -461}, "second": {"600 K": -108, "900 K": -77}, "third": {"600 K": -94, "900 K": -77}}, "undoped_conductivity_over_relaxation_time_1e18_per_ohm_m_s": {"600 K": 0.0093, "900 K": 0.13}, "undoped_conductivity_over_relaxation_time_by_axis_1e18_per_ohm_m_s": {"best conducting": {"600 K": 0.012, "900 K": 0.16}, "second": {"600 K": 0.0089, "900 K": 0.12}, "third": {"600 K": 0.0075, "900 K": 0.1}}, "undoped_carriers_of_each_sign_per_cm3": {"600 K": 9.3e+16, "900 K": 1.4e+18}, "fermi_level_above_the_conduction_band_bottom_eV": {"300 K": [-0.04, 0.03, 0.2, null], "600 K": [-0.14, -0.02, 0.19, null], "900 K": [-0.21, -0.08, 0.16, null]}, "conductivity_mass_in_electron_masses": {"300 K": [0.34, 0.35, 0.39, null], "600 K": [0.37, 0.37, 0.4, null], "900 K": [0.39, 0.39, 0.42, null]}, "seebeck_mass_in_electron_masses": {"300 K": [0.36, 0.36, 0.38, null], "600 K": [0.37, 0.37, 0.38, null], "900 K": [0.37, 0.37, 0.38, null]}, "highest_power_factor_over_relaxation_time_1e10_W_per_m_K2_s": {"300 K": 2.6, "600 K": 7.1, "900 K": 13}, "doping_at_that_power_factor_per_cm3": {"300 K": 2e+19, "600 K": 5e+19, "900 K": 1e+20}, "seebeck_coefficient_at_that_power_factor_microvolt_per_K": {"300 K": -134, "600 K": -137, "900 K": -139}, "gap_of_these_bands_eV": 0.64}, "structure": {"cell": {"a": 5.796, "b": 7.876, "c": 5.824, "beta": 90.27}, "sites": [["Sr", "1a", 0, 0, 0], ["Sr", "1a", 0.4947, 0, 0.5038], ["Sr", "1b", 0.5007, 0.5, 0.5618], ["Sr", "1b", 0.9846, 0.5, 0.0569], ["Sn", "2c", 0.4938, 0.2506, 0.0311], ["Sn", "2c", 0.997, 0.26, 0.5311], ["O", "1a", 0.5684, 0, 0.0539], ["O", "1a", 0.9301, 0, 0.5417], ["O", "1b", 0.4169, 0.5, 0.0055], ["O", "2c", 0.2144, 0.2208, 0.2479], ["O", "2c", 0.2789, 0.213, 0.7504], ["O", "2c", 0.7117, 0.2925, 0.3091], ["O", "2c", 0.772, 0.2866, 0.8119]], "relaxed_in": "r²SCAN", "starting_structure": "a calculated one from the Open Quantum Materials Database"}, "ground_state": {"method": "r²SCAN", "program": "dft", "energy_above_hull_meV_per_atom": 84, "magnetic_order": "none"}, "notes_on_the_results": {"notes": ["The bands are r²SCAN's, corrected by a fit to HSE06's own levels at 39 k-points. Near the edges the fit misses a point that is left out of it by about 1 meV, on average.", "The bands have a gap of 0.64 eV, against a gap of 0.30 eV in r²SCAN with spin–orbit coupling. HSE06 was made self-consistent on a thin k-mesh, which can widen a narrow gap by about 0.05 eV.", "Within 0.3 eV of their bottom, the conduction bands have minima at the zone-boundary point k = (0, 0.5, 0) (one valley). Here k is in the reciprocal axes of the conventional cell. Valleys with a barrier of under 15 meV between them count as one.", "The undoped crystal's own electrons and holes change the coefficient by 10 μV/K or more up to 10¹⁸ per cm³ at 900 K, and the second set's often at heavier doping and lower temperature too. Those values hang on the gap, and on giving electrons and holes the same relaxation time.", "The undoped values hang on the gap, and the coefficient above all on the assumption that electrons and holes have the same relaxation time. At 600 K they hold only for a perfect crystal, since a real one's defects can outnumber so few carriers. At 300 K the gap is too wide for the sums to give them.", "A null Seebeck coefficient at one doping is where the Fermi level would lie over 0.5 eV beyond the gap, which wasn't calculated."]}, "run_times": {"this_property": ["r²SCAN+SOC single point with band energies, 6 runs (19 atoms, 72 k-points): from 29 s (bands at 9 k-points) to 82 s (bands at 79 k-points) on 16 vCPUs (AMD EPYC), summing to 5.4 min.", "Gaussian-process model of a hybrid's correction to the bands, 3 runs: 1 s each on 4 vCPUs (AMD EPYC), summing to 3 s.", "HSE06+SOC single point with band energies, 3 runs (19 atoms, 16 k-points, light settings): from 2.6 min (bands at 12 k-points) to 3.9 min (bands at 9 k-points) on 16 vCPUs (AMD EPYC), summing to 9.8 min.", "BoltzTraP2, band interpolation and Boltzmann transport (19 atoms, 4 bands, 247 irreducible k-points): 3 s on 4 vCPUs (AMD EPYC).", "BoltzTraP2, band interpolation and search for valleys (19 atoms, 4 bands, 247 irreducible k-points): 3 s on 4 vCPUs (AMD EPYC).", "Together these used 4.0 vCPU-hours."]}}